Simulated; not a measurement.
{"formula": "UBr2Cl2", "space_group": "C2/m", "property": "magnetic ordering temperature, exchange couplings and magnons", "method": {"name": "r²SCAN+rVV10 fit to collinear orders' energies, with a classical Monte Carlo", "program": "The DFT code and UppASD 6.0.2", "known_error": "Our tests had too few crystals with such spins to give its error."}, "notes": ["These values belong to the calculated collinear order, which may well not be the real one, and another order would have others.", "The couplings are from the energies of collinear orders, with the relaxed crystal held. 19 runs were made, in cells of up to 20 atoms. The k-meshes have 36 to 72 points.", "The Curie–Weiss temperature is much rougher than an ordering temperature, and can have the wrong sign where couplings compete.", "With the same couplings, quantum spins S would have mean-field and Curie–Weiss temperatures (S + 1)/S times as large as these classical ones.", "The remaining notes are on the crystal's structure and ground state.", "A partly filled 5f shell has several states in r²SCAN, and a calculation can end in one that is up to 0.1 eV per atom above the lowest, with another gap and another ranking of the magnetic orders.", "The ground state's moments on uranium are the spins alone, without the orbital moments that spin–orbit coupling brings. The real moments on uranium, and their order, may be quite different, or they may vanish.", "r²SCAN puts the filled 5f levels of uranium too high and the empty ones too low, so the real gap may be much wider than r²SCAN's, as it was by 1.5 to 2 eV in our tests of three dioxides.", "With spin–orbit coupling a gap in r²SCAN+rVV10 is usually too narrow, so it needn't be nearer the real one than the gap without.", "r²SCAN+rVV10 can choose the wrong magnetic order, or give one to a crystal that really has none."], "caution": "Some of these results are doubtful; see the notes after them.", "values": {"neel_temperature_K": null}, "structure": {"cell": {"a": 10.809, "b": 8.36, "c": 6.999, "beta": 93.23}, "sites": [["U", "4i", 0.2012, 0, 0.4342], ["Br", "4i", 0.0576, 0, 0.7558], ["Br", "4i", 0.3397, 0, 0.1336], ["Cl", "8j", 0.1387, 0.3077, 0.3504]], "relaxed_in": "r²SCAN+rVV10", "starting_structure": "a calculated one, made by putting other elements into a structure from the Materials Project or the Crystallography Open Database and relaxing it with the learned potential PET-OMat"}, "ground_state": {"method": "r²SCAN+rVV10", "program": "dft", "energy_above_hull_meV_per_atom": 6, "magnetic_order": "antiferromagnetic", "kind_of_order_is_decided_in_this_method": false}, "notes_on_the_results": {"notes": ["Because of the f moments of U, none of the figures below is given as a value.", "They are fitted to E = −Σ J e·e over pairs of unit vectors, so a positive J favours parallel spins. There are 7 couplings, out to 7.5 Å, which take in those of longer bonds. Of the couplings, 4 are too small to tell from none, and taken as none. The fit misses the energies by 0.06 meV per spin, where those energies span 5.5 meV per spin. So large a misfit could hide weak couplings that matter, so the results are rough. The spins are U 2.0 μB, by the orders' net moments. Spin–orbit coupling is left out, and the functional describes the f moments of U badly, so what follows may be far from the truth.", "The chief couplings in meV, each with the first atom's number of such neighbours and how their spins lie: U–U +0.64 (2 at 4.40 Å, parallel), +3.90 (1 at 4.50 Å, parallel), −0.25 (1 at 7.27 Å, opposed).", "All of one atom's couplings add up to: U +5.43 meV. In such a sum each counts as positive where it favours this order. In the model, parallel spins lie 0.25 meV per spin above this order, with the structure held.", "In the model this order is stable against every small turn, so no spiral, canting or other order lies lower.", "In a classical Monte Carlo (UppASD) it orders at 7.2 K, against 21 K in mean field. The Curie–Weiss temperature is +19 K for these classical spins.", "Magnons, by UppASD's linear spin-wave theory without anisotropy: their band is 11 meV wide, and long waves travel at 0.41 km/s in the fastest direction and 0.25 in the slowest.", "The remaining notes are on the crystal's structure and ground state.", "The magnetic order is undecided, since the lowest states are too close to rank with confidence.", "The gap depends on the order: in r²SCAN+rVV10 and on the same k-points, another state, with a net moment of 2.0 μB per formula unit, has a gap that is 0.07 eV narrower."]}, "run_times": {"this_property": ["r²SCAN+rVV10 single point, 19 runs (spin-polarised): from 14 s to 65 s (both of those: 20 atoms, 36 k-points) on 16 vCPUs (Intel Xeon), summing to 7.7 min.", "UppASD, classical Heisenberg Monte Carlo temperature scan with the model's ground state and spin waves (4 spins and 8 couplings per cell, supercells of some thousands of spins): 15 s on 16 vCPUs (AMD EPYC).", "Together these used 2.1 vCPU-hours."]}}